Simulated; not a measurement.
{"formula": "Nb2Mo", "space_group": "I4/mmm", "property": "plasma frequency and Fermi velocity", "method": {"name": "r²SCAN", "program": "The DFT code and BoltzTraP2 26.3.1", "known_error": "In our tests on 28 metals, its plasma frequencies missed the measured ones by 13% in the median and were mostly too high, most of all in the magnets Fe and FeSn, at 1.7 and 2.6 times the measured."}, "notes": ["BoltzTraP2 interpolated the bands from 338 irreducible k-points. The sums over the Fermi surface are at 300 K, without spin–orbit coupling. The plasma frequency is Drude's, unscreened. All electrons are taken to have one mean free path λ, which isn't calculated. Correlations that make electrons heavier are left out."], "structure": {"cell": {"a": 3.229, "c": 9.849}, "sites": [["Nb", "4e", 0, 0, 0.3396], ["Mo", "2a", 0, 0, 0]], "relaxed_in": "r²SCAN", "starting_structure": "a calculated one from the Alexandria database"}, "values": {"plasma_frequency_eV": 7.28, "rms_fermi_velocity_1e5_m_per_s": 6.38, "resistivity_times_mean_free_path_1e-16_ohm_m2": 6.48, "lowest_plasma_frequency_eV": 6.29, "highest_plasma_frequency_eV": 7.74, "resistivity_times_mean_free_path_along_best_axis_1e-16_ohm_m2": 5.74, "resistivity_times_mean_free_path_along_worst_axis_1e-16_ohm_m2": 8.75}, "ground_state": {"method": "r²SCAN", "program": "dft", "energy_above_hull_meV_per_atom": 0, "magnetic_order": "none"}, "notes_on_the_results": {"notes": ["The plasma frequency is 7.74 eV in the ab plane and 6.29 along c, with a root mean square of 7.28. On their own k-mesh, these sums have 0.85 states per eV and atom at the Fermi level.", "The resistivity times λ is 5.74 × 10⁻¹⁶ Ω m² in the ab plane and 8.75 along c, with a harmonic mean of 6.48."]}, "run_times": {"this_property": ["r²SCAN single point with band energies, 3 runs (3 atoms, 864 k-points): from 7 s (bands at 153 k-points) to 12 s (bands at 320 k-points) on 4 vCPUs (AMD EPYC), summing to 28 s.", "BoltzTraP2, band interpolation and Boltzmann transport, 2 runs (3 atoms, 6 bands): 17 s (153 irreducible k-points) and 18 s (338 irreducible k-points) on 4 vCPUs (AMD EPYC).", "Together these used 4.2 vCPU-minutes."]}}